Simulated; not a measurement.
{"subject": "A step of wet etching: the Ti–N bond of Ti(OH)₃–NHTi(OH)₃, attacked in water by HF₂⁻ with NH₄⁺, with 3 further water molecules", "context": "The cluster is a free molecule that stands for one site of the oxidised surface of a nitride of Ti, with no lattice to hold it. A metal starts with at most four neighbours here, fewer than it has in many solids, and so may react far more easily than its film. Its levels include its uptake of water, which is taken to be fast, so they aren't like for like with a nonmetal's. It can take up only the case's own few waters, which it shares with any second metal, so it may still have too few. The etchant is met in buffered HF. Clusters and etchants are crossed systematically, so this needn't be a workable etch, and one step's rate isn't a film's etch rate.", "cluster_smiles": "[OH][Ti]([OH])([OH])[NH:2][Ti:1]([OH])([OH])[OH]", "etchant_smiles": "[F-:3].F.[NH4+]", "numbered_atoms": "1 is the centre, 2 leaves it, and 3 or an atom like it attacks. Protons on N, O, S and halogens are free to move, so the names are of the starting forms.", "total_charge": 0, "method": {"search": "A learned potential (OrbMol-v2), with a correction for the solvent that we fitted to DFT, searched at random for the complexes, intermediates and saddles, with protons passing directly or by way of the other molecules. It kept only paths on which the named etchant breaks the named bond, though a water may bind the centre too, and which leave the cluster's other bonds whole. So an attack by another of the molecules, on another bond or on a capping group may be faster. It also left out structures with a further bridge to a metal, which can be much lower. Most of that search ran on a quicker network that we taught to copy the potential, which then refined the lowest. A second search tried more of the waters on each metal, and other ways of sharing them and their protons, at the minima and saddles of the likelier paths, and a third did so again at those that then seemed to decide the barrier. DFT converged those that seemed clearly lower, and ωB97M-V chose among them. B3LYP-D4 binds each of a metal's ligands about 10 kJ/mol more weakly than ωB97M-V. That, and its liking for H₃O⁺, were then allowed for in choosing those forms, the paths and the side wells. All structures are closed shells, so no path by way of radicals, or of the solid's own electrons and holes, was searched.", "structures_and_vibrations": "B3LYP-D4 in PySCF, in a C-PCM continuum of water with SMD's radii (but at least 2 Å for metals), then converged the lowest candidates, followed each saddle downhill to both its ends by relaxations in short steps, and gave the vibrations, by differences of its forces. Its basis is def2-SVP on H to F, and def2-TZVP on heavier atoms without the main groups' f functions, with diffuse functions on N, chalcogens and halogens. Every structure, vibration and energy here is from DFT or beyond. ", "energies": "Final energies are single points by PySCF, in the def2-TZVPD basis with density fitting, in SMD's continuum of water at 25 °C, with SMD18's radii for Br and I and at least 2 Å for each metal. Elements past Kr have def2's scalar-relativistic core potentials, and there is no other relativity, no spin–orbit coupling and no counterpoise correction. The second continuum is C-PCM, with 1.2 times the van der Waals radii (1.32 Å for H, and at least 2.4 Å for metals) and no surface tensions. The values in a vacuum are on the same structures. There most ions with two or more negative charges don't bind their last electrons, which only the basis holds in. CCSD(T) is a composite estimate of its basis limit in a vacuum, with ωB97M-V's solvation energy added: Hartree–Fock in quadruple zeta, MP2's correlation extrapolated from triple and quadruple zeta (both by PySCF), and Psi4's DLPNO-CCSD(T) less its local MP2 in triple zeta, with its normal cut-offs, but for a tight one on pairs and looser ones on triples. The bases are jun-cc-pV(n+d)Z for H, B to F and Al to Cl, cc-pwCVnZ for the d block, and aug-cc-pwCVnZ less its highest diffuse shell for the heavier p block, with core potentials from Cu on. The d block's outer cores and the heavier p block's d shells are correlated, and other cores are frozen. On 14 small reactions of ours, the local approximation was 0.014 eV (0.6% of their mean size) from canonical CCSD(T) on average, and at most 0.04 eV (3%), and bound every complex a little too weakly.", "charges_and_bond_orders": "Charges, Wiberg's bond orders (both in intrinsic atomic orbitals) and frontier levels are ωB97M-V's in SMD. Atoms are numbered by their lines in that point's own structure, and angles are in degrees.", "free_energies": "A free energy adds to each method's energy the zero-point and thermal terms of a rigid rotor and harmonic oscillator, with Grimme's free-rotor entropy for soft modes, at 1 mol/L. Each state is the lowest arrangement that was found for it, with no symmetry number or entropy of conformers, so values are for one bond. Changes of conformer and of hydrogen bonds, the moves of protons away from an intermediate's centre or within the reactants' and products' complexes, and a metal's uptake of water are all taken to be fast.", "barriers_and_rates": "The barrier is the largest rise in free energy along the path, from the separate reactants, their complex, or any intermediate that is reached before that rise's top. B3LYP-D4, with estimated thermal terms, judges which minima off the path are so reached. But where such a minimum seemed deep enough to raise the barrier, and its way in lay within about 30 kJ/mol of that top, ωB97M-V at 25 °C settles it for all methods. Every method's barrier is along the path that is lowest by ωB97M-V, which needn't be its own lowest. Rates are Eyring's, with no tunnelling or recrossing. The continuum is that of pure water at 25 °C at every temperature, which is a rough stand-in for a hot or concentrated bath, and its own entropy is counted in the energy. Bringing molecules together costs a gas's entropy here, so a barrier from the separate reactants probably grows too fast with temperature, by roughly 15 kJ/mol in 100 K, and these rates give no reliable activation energy."}, "known_errors": "These calculations missed their check against measurements, in every method. On 31 measured rates of molecules in water, ωB97M-V's barriers are 13 kJ/mol (17%) off on average, which is over a hundredfold in rate. It orders 49 of 53 clearly different pairs of molecules' rates rightly, but its differences are about as far off as the measured ones are large. Against 19 etch rates of Si, Ge and their compounds, each taken as one site's barrier, it's 27 kJ/mol (30%) off, and orders only 16 of 21 clear pairs rightly, so it doesn't predict selectivities. Its 22 activation energies are 30 kJ/mol (51%) too low on average. No molecule tested an oxidation, fluoride's attack on Si, or any bond of Si or Ge but Si–O, and nothing tested HfO₂, ZrO₂, a low-k film or any III–V compound but AlN. For metals, ωB97M-V's barriers are 15 kJ/mol (29%) too low on average for eight exchanges on dissolved Al and Ga. Against nine etch rates of metals' oxides they are 44 (54%) too low, and order only 8 of 14 clear pairs rightly. In our own tests, three new searches in place of the one, with an earlier and less thorough way of following them up, moved 102 barriers by 4 kJ/mol (6%) on average, 13 of them by over 10, and by at most 26. Converging and vibrating the structures again in a triple-zeta basis on every atom moved 21 smaller cases' barriers by 1.2 kJ/mol (1.4%) on average, and by at most 4. The forces leave out the grid's response. Adding it, on a finer grid, moved 34 structures' free energies by 0.3 kJ/mol on average (0.4% of a typical barrier), and by at most 3.", "separate_reactants": {"about": "The zero of every level is the cluster alone at 1 mol/L, and the etchant together with its waters at 1 mol/L, each in the continuum. That leaves out the coming together of HF₂⁻ and NH₄⁺ from a dilute bath, whose free energy is +11 kJ/mol by ωB97M-V at 1 mol/L, from three waters round each. The cluster's form has NH₂(Ti)(Ti) and O(Ti) in place of the named form's NH(Ti)(Ti) and OH(Ti), since none was found that is clearly lower by ωB97M-V. Its metal has taken up no more water there, so the other levels include any that it then binds.", "cluster": {"centre": "Ti6", "centre's_charge": 1.41, "centre's_neighbours": [{"atoms": "Ti6–N5", "group": "NH₂(Ti), which leaves", "length_ang": 2.113, "bond_order": 0.47, "charge": -0.95, "hydrogen_bonds_accepted": 0}, {"atoms": "Ti6–O7", "group": "OH", "length_ang": 1.856, "bond_order": 0.87, "charge": -0.85, "hydrogen_bonds_accepted": 0, "angle_from_the_leaving_atom": 108}, {"atoms": "Ti6–O8", "group": "O", "length_ang": 1.656, "bond_order": 1.83, "charge": -0.77, "hydrogen_bonds_accepted": 0, "angle_from_the_leaving_atom": 107}, {"atoms": "Ti6–O9", "group": "OH", "length_ang": 1.886, "bond_order": 0.77, "charge": -0.84, "hydrogen_bonds_accepted": 1, "angle_from_the_leaving_atom": 105}], "highest_filled_eV": -11.114, "lowest_empty_eV": 0.473}, "etchant_with_its_waters": {"molecules": "HF₂⁻ + NH₄⁺ + 3 H₂O", "highest_filled_eV": -11.541}}, "mechanism": "binding first: the metal takes a new group, beside its waters or in place of one, and the bond breaks afterwards", "lowest_path_found": [{"point": "the reactants' complex", "molecules": "Ti₂H₁₄NO₉⁺ + 2 F⁻ + NH₄⁺", "free_energy_at_25_C_kJ_per_mol": {"ωB97M-V": -29.0, "PBE0-D3(BJ)": -15.6, "r²SCAN-D4": -30.7, "LC-ωPBE-D3(BJ)": -28.8, "ωB97M-V in C-PCM": -32.9}, "energy_without_thermal_terms_by_ωB97M-V_kJ_per_mol": -121.5, "centre": "Ti6", "centre's_charge": 1.4, "centre's_neighbours": [{"atoms": "Ti6–N5", "group": "NH₂(Ti), which leaves", "length_ang": 2.094, "bond_order": 0.53, "charge": -0.94, "hydrogen_bonds_accepted": 0}, {"atoms": "Ti6–O7", "group": "OH₂", "length_ang": 2.098, "bond_order": 0.37, "charge": -0.74, "hydrogen_bonds_accepted": 0, "angle_from_the_leaving_atom": 133}, {"atoms": "Ti6–O8", "group": "O", "length_ang": 1.648, "bond_order": 1.92, "charge": -0.7, "hydrogen_bonds_accepted": 0, "angle_from_the_leaving_atom": 111}, {"atoms": "Ti6–O9", "group": "OH", "length_ang": 1.891, "bond_order": 0.79, "charge": -0.83, "hydrogen_bonds_accepted": 1, "angle_from_the_leaving_atom": 92}, {"atoms": "Ti6–O15", "group": "OH₂", "length_ang": 2.148, "bond_order": 0.31, "charge": -0.74, "hydrogen_bonds_accepted": 0, "angle_from_the_leaving_atom": 82}]}, {"point": "saddle 1", "what": "Between the two ends of its descents, Ti6–F10 forms.", "unstable_mode_per_cm": "55i", "that_mode_mostly_changes": ["Ti6–F10"], "free_energy_at_25_C_kJ_per_mol": {"ωB97M-V": -19.9, "PBE0-D3(BJ)": -0.1, "r²SCAN-D4": -19.5, "LC-ωPBE-D3(BJ)": -15.4, "ωB97M-V in C-PCM": -29.3}, "energy_without_thermal_terms_by_ωB97M-V_kJ_per_mol": -112.6, "centre": "Ti6", "centre's_charge": 1.39, "centre's_neighbours": [{"atoms": "Ti6–N5", "group": "NH₂(Ti), which leaves", "length_ang": 2.117, "bond_order": 0.5, "charge": -0.93, "hydrogen_bonds_accepted": 0}, {"atoms": "Ti6–O7", "group": "O", "length_ang": 1.645, "bond_order": 1.94, "charge": -0.69, "hydrogen_bonds_accepted": 0, "angle_from_the_leaving_atom": 103}, {"atoms": "Ti6–O9", "group": "OH₂", "length_ang": 2.163, "bond_order": 0.31, "charge": -0.72, "hydrogen_bonds_accepted": 0, "angle_from_the_leaving_atom": 151}, {"atoms": "Ti6–F10", "group": "F", "length_ang": 2.654, "bond_order": 0.09, "charge": -0.7, "hydrogen_bonds_accepted": 3, "angle_from_the_leaving_atom": 94}, {"atoms": "Ti6–O14", "group": "OH", "length_ang": 1.888, "bond_order": 0.81, "charge": -0.83, "hydrogen_bonds_accepted": 1, "angle_from_the_leaving_atom": 95}, {"atoms": "Ti6–O15", "group": "OH₂", "length_ang": 2.171, "bond_order": 0.3, "charge": -0.73, "hydrogen_bonds_accepted": 0, "angle_from_the_leaving_atom": 82}]}, {"point": "intermediate 1", "what": "an intermediate with the bond whole, and a new group other than water on the metal", "molecules": "Ti₂H₁₂NO₈F + F⁻ + NH₄⁺ + H₂O", "free_energy_at_25_C_kJ_per_mol": {"ωB97M-V": -67.0, "PBE0-D3(BJ)": -52.9, "r²SCAN-D4": -70.1, "LC-ωPBE-D3(BJ)": -63.0, "ωB97M-V in C-PCM": -78.6}, "energy_without_thermal_terms_by_ωB97M-V_kJ_per_mol": -159.2, "centre": "Ti6", "centre's_charge": 1.44, "centre's_neighbours": [{"atoms": "Ti6–N5", "group": "NH₂(Ti), which leaves", "length_ang": 2.118, "bond_order": 0.51, "charge": -0.94, "hydrogen_bonds_accepted": 0}, {"atoms": "Ti6–O7", "group": "O", "length_ang": 1.657, "bond_order": 1.83, "charge": -0.68, "hydrogen_bonds_accepted": 1, "angle_from_the_leaving_atom": 96}, {"atoms": "Ti6–O8", "group": "OH₂", "length_ang": 2.147, "bond_order": 0.33, "charge": -0.72, "hydrogen_bonds_accepted": 0, "angle_from_the_leaving_atom": 160}, {"atoms": "Ti6–O9", "group": "OH₂", "length_ang": 2.093, "bond_order": 0.38, "charge": -0.74, "hydrogen_bonds_accepted": 0, "angle_from_the_leaving_atom": 91}, {"atoms": "Ti6–F10", "group": "F", "length_ang": 1.856, "bond_order": 0.68, "charge": -0.57, "hydrogen_bonds_accepted": 0, "angle_from_the_leaving_atom": 95}, {"atoms": "Ti6–O14", "group": "OH₂", "length_ang": 2.57, "bond_order": 0.12, "charge": -0.79, "hydrogen_bonds_accepted": 0, "angle_from_the_leaving_atom": 79}]}, {"point": "saddle 2", "what": "Between the two ends of its descents, Ti6–F11 forms.", "unstable_mode_per_cm": "59i", "that_mode_mostly_changes": ["Ti6–F11"], "free_energy_at_25_C_kJ_per_mol": {"ωB97M-V": -44.5, "PBE0-D3(BJ)": -27.6, "r²SCAN-D4": -46.9, "LC-ωPBE-D3(BJ)": -41.2, "ωB97M-V in C-PCM": -54.4}, "energy_without_thermal_terms_by_ωB97M-V_kJ_per_mol": -134.5, "centre": "Ti6", "centre's_charge": 1.43, "centre's_neighbours": [{"atoms": "Ti6–N5", "group": "NH₂(Ti), which leaves", "length_ang": 2.126, "bond_order": 0.49, "charge": -0.92, "hydrogen_bonds_accepted": 0}, {"atoms": "Ti6–O7", "group": "O", "length_ang": 1.668, "bond_order": 1.76, "charge": -0.73, "hydrogen_bonds_accepted": 1, "angle_from_the_leaving_atom": 98}, {"atoms": "Ti6–O8", "group": "OH₂", "length_ang": 2.181, "bond_order": 0.3, "charge": -0.73, "hydrogen_bonds_accepted": 0, "angle_from_the_leaving_atom": 162}, {"atoms": "Ti6–O9", "group": "OH", "length_ang": 1.92, "bond_order": 0.69, "charge": -0.85, "hydrogen_bonds_accepted": 1, "angle_from_the_leaving_atom": 92}, {"atoms": "Ti6–F10", "group": "F", "length_ang": 1.882, "bond_order": 0.61, "charge": -0.61, "hydrogen_bonds_accepted": 0, "angle_from_the_leaving_atom": 88}, {"atoms": "Ti6–F11", "group": "F", "length_ang": 2.995, "bond_order": 0.04, "charge": -0.71, "hydrogen_bonds_accepted": 3, "angle_from_the_leaving_atom": 79}]}, {"point": "intermediate 2", "what": "an intermediate with the bond whole, and a new group other than water on the metal", "molecules": "Ti₂H₁₂NO₈F₂⁻ + NH₄⁺ + H₂O", "free_energy_at_25_C_kJ_per_mol": {"ωB97M-V": -87.6, "PBE0-D3(BJ)": -64.8, "r²SCAN-D4": -86.7, "LC-ωPBE-D3(BJ)": -82.6, "ωB97M-V in C-PCM": -101.4}, "energy_without_thermal_terms_by_ωB97M-V_kJ_per_mol": -176.1, "centre": "Ti6", "centre's_charge": 1.47, "centre's_neighbours": [{"atoms": "Ti6–N5", "group": "NH₂(Ti), which leaves", "length_ang": 2.135, "bond_order": 0.48, "charge": -0.95, "hydrogen_bonds_accepted": 0}, {"atoms": "Ti6–O8", "group": "O", "length_ang": 1.683, "bond_order": 1.65, "charge": -0.74, "hydrogen_bonds_accepted": 2, "angle_from_the_leaving_atom": 99}, {"atoms": "Ti6–O9", "group": "OH₂", "length_ang": 2.136, "bond_order": 0.33, "charge": -0.74, "hydrogen_bonds_accepted": 0, "angle_from_the_leaving_atom": 83}, {"atoms": "Ti6–F10", "group": "F", "length_ang": 1.863, "bond_order": 0.66, "charge": -0.59, "hydrogen_bonds_accepted": 0, "angle_from_the_leaving_atom": 90}, {"atoms": "Ti6–F11", "group": "F", "length_ang": 1.885, "bond_order": 0.62, "charge": -0.6, "hydrogen_bonds_accepted": 0, "angle_from_the_leaving_atom": 154}, {"atoms": "Ti6–O14", "group": "OH₂", "length_ang": 2.563, "bond_order": 0.12, "charge": -0.77, "hydrogen_bonds_accepted": 0, "angle_from_the_leaving_atom": 79}]}, {"point": "held point 1", "what": "No clearly lower saddle was found for this part, in which Ti6–N5 breaks. So B3LYP-D4 held that bond at a series of lengths, and relaxed each structure from its neighbour, starting from an arrangement that the learned potential had searched for. This is that scan's highest point.", "scan's_lengths_ang": [2.58, 2.73, 2.89, 3.05, 3.21, 3.37, 3.53, 3.69], "scan's_B3LYP-D4_energies_above_a_minimum_with_the_bond_whole_kJ_per_mol": [17.6, 17.4, 18.7, 19.8, 20.6, 21.3, 21.9, 22.3], "free_energy_at_25_C_kJ_per_mol": {"ωB97M-V": -64.1, "PBE0-D3(BJ)": -48.3, "r²SCAN-D4": -67.9, "LC-ωPBE-D3(BJ)": -53.5, "ωB97M-V in C-PCM": -74.3}, "energy_without_thermal_terms_by_ωB97M-V_kJ_per_mol": -146.6, "centre": "Ti6", "centre's_charge": 1.44, "centre's_neighbours": [{"atoms": "Ti6–N5", "group": "NH₂(Ti), which leaves", "length_ang": 3.689, "bond_order": 0, "charge": -0.91, "hydrogen_bonds_accepted": 0}, {"atoms": "Ti6–O8", "group": "O", "length_ang": 1.653, "bond_order": 1.86, "charge": -0.74, "hydrogen_bonds_accepted": 0, "angle_from_the_leaving_atom": 168}, {"atoms": "Ti6–O9", "group": "OH₂", "length_ang": 2.179, "bond_order": 0.29, "charge": -0.74, "hydrogen_bonds_accepted": 0, "angle_from_the_leaving_atom": 90}, {"atoms": "Ti6–F10", "group": "F", "length_ang": 1.917, "bond_order": 0.52, "charge": -0.6, "hydrogen_bonds_accepted": 1, "angle_from_the_leaving_atom": 65}, {"atoms": "Ti6–F11", "group": "F", "length_ang": 1.909, "bond_order": 0.53, "charge": -0.6, "hydrogen_bonds_accepted": 1, "angle_from_the_leaving_atom": 81}, {"atoms": "Ti6–O14", "group": "OH", "length_ang": 1.926, "bond_order": 0.69, "charge": -0.86, "hydrogen_bonds_accepted": 1, "angle_from_the_leaving_atom": 68}]}, {"point": "the products' complex", "molecules": "TiH₉NO₅ + TiH₅O₄F₂⁻ + NH₄⁺", "free_energy_at_25_C_kJ_per_mol": {"ωB97M-V": -145.6, "PBE0-D3(BJ)": -120.3, "r²SCAN-D4": -148.6, "LC-ωPBE-D3(BJ)": -139.3, "ωB97M-V in C-PCM": -164.6}, "energy_without_thermal_terms_by_ωB97M-V_kJ_per_mol": -227.8, "centre": "Ti6", "centre's_charge": 1.46, "centre's_neighbours": [{"atoms": "Ti6–N5", "group": "NH₃(Ti), which leaves", "length_ang": 6.258, "bond_order": 0, "charge": -0.78, "hydrogen_bonds_accepted": 0}, {"atoms": "Ti6–O7", "group": "O", "length_ang": 1.69, "bond_order": 1.61, "charge": -0.75, "hydrogen_bonds_accepted": 2}, {"atoms": "Ti6–O8", "group": "OH₂", "length_ang": 2.165, "bond_order": 0.3, "charge": -0.75, "hydrogen_bonds_accepted": 0}, {"atoms": "Ti6–O9", "group": "OH", "length_ang": 1.945, "bond_order": 0.64, "charge": -0.84, "hydrogen_bonds_accepted": 1}, {"atoms": "Ti6–F10", "group": "F", "length_ang": 1.893, "bond_order": 0.59, "charge": -0.62, "hydrogen_bonds_accepted": 0}, {"atoms": "Ti6–F11", "group": "F", "length_ang": 1.877, "bond_order": 0.63, "charge": -0.6, "hydrogen_bonds_accepted": 0}, {"atoms": "Ti6–O14", "group": "OH₂", "length_ang": 2.529, "bond_order": 0.12, "charge": -0.76, "hydrogen_bonds_accepted": 0}], "imaginary_modes_counted_as_real_per_cm": ["53i"]}], "barrier": {"at_25_C_kJ_per_mol": {"ωB97M-V": 23.5, "PBE0-D3(BJ)": 25.2, "r²SCAN-D4": 23.2, "LC-ωPBE-D3(BJ)": 29.0, "ωB97M-V in C-PCM": 27.1}, "range_over_the_methods_kJ_per_mol": 5.8, "that_range_as_percent_of_ωB97M-V's_barrier": 25, "by_ωB97M-V_it_runs": "from intermediate 2 to held point 1", "its_parts_by_ωB97M-V_kJ_per_mol": {"energy_in_a_vacuum": 44.6, "the_continuum": -15.1, "zero_point_energy": -6.8, "thermal_enthalpy": -1.0, "minus_T_times_entropy": 1.8}, "the_same_rise_by_the_structures'_B3LYP-D4_kJ_per_mol": 16.3}, "rates": [{"celsius": 25, "barrier_by_ωB97M-V_kJ_per_mol": 23.5, "log10_of_the_rate_per_second_with_1_mol_per_L_of_etchant_with_its_parts_together": {"ωB97M-V": 8.7, "PBE0-D3(BJ)": 8.4, "r²SCAN-D4": 8.7, "LC-ωPBE-D3(BJ)": 7.7, "ωB97M-V in C-PCM": 8.0}}, {"celsius": 80, "barrier_by_ωB97M-V_kJ_per_mol": 24.0, "log10_of_the_rate_per_second_with_1_mol_per_L_of_etchant_with_its_parts_together": {"ωB97M-V": 9.3, "PBE0-D3(BJ)": 9.1, "r²SCAN-D4": 9.4, "LC-ωPBE-D3(BJ)": 8.5, "ωB97M-V in C-PCM": 8.8}}], "net_reaction": {"about": "That bond's reaction with the neutral reagent, between separate molecules in the continuum with no explicit water, each at 1 mol/L but for water, which is pure. The form of [OH][Ti]([OH])([OH])[NH][Ti]([OH])([OH])[OH] that is used has NH₂(Ti)(Ti) and O(Ti) in place of the named form's NH(Ti)(Ti) and OH(Ti), since none was found that is clearly lower by ωB97M-V. The form of [NH2][Ti]([OH])([OH])[OH] that is used has NH₃(Ti) and O(Ti) in place of the named form's NH₂(Ti) and OH(Ti), since none was found that is clearly lower by ωB97M-V. Against eight measured equilibria, ωB97M-V's net reactions are 28 kJ/mol (109%) too favourable for the four in which HF replaces a borate's OH, and 6 (47%) off on average for the rest. Against the NBS tables (Wagman et al., J. Phys. Chem. Ref. Data 11, Suppl. 2, 1982), ωB97M-V in SMD hydrates a lone HF 14 kJ/mol (43%) too weakly, and a water 4 kJ/mol (16%) too strongly, which by itself makes the side with HF too high.", "smiles": "F + [OH][Ti]([OH])([OH])[NH][Ti]([OH])([OH])[OH] >> [NH2][Ti]([OH])([OH])[OH] + [OH][Ti]([OH])([OH])[F]", "free_energy_at_25_C_kJ_per_mol": {"ωB97M-V": -124.3, "PBE0-D3(BJ)": -119.4, "r²SCAN-D4": -127.7, "LC-ωPBE-D3(BJ)": -125.2, "CCSD(T)": -113.6, "ωB97M-V in C-PCM": -127.6}, "energy_without_thermal_terms_by_ωB97M-V_kJ_per_mol": -107.8}, "other_saddles_or_held_points": {"about": "These are the structures' own B3LYP-D4 energies, with no thermal terms, above the reactants' complex. None is on the paths above.", "list": [{"between": ["intermediate 1", "an intermediate with the bond whole, and a new group other than water on the metal"], "is_a_saddle": true, "energy_kJ_per_mol": 17.1, "changing_bonds_ang": ["Ti–F 3.55"]}, {"between": ["intermediate 2", "an intermediate with the bond whole, and a new group other than water on the metal"], "is_a_saddle": true, "energy_kJ_per_mol": 17.8, "changing_bonds_ang": ["O–H 1.40", "Ti–F 2.29", "F–H 1.23", "O–H 1.07", "O–H 1.13"]}, {"between": ["the products' complex", "intermediate 1"], "is_a_saddle": true, "energy_kJ_per_mol": 18.5, "changing_bonds_ang": ["N–Ti 3.12"]}]}, "starts_in_the_search": 29729, "doubts": ["Some of these results are doubtful; see the notes after them."], "series": ["M(OH)₃–NHM(OH)₃, in which what changes is the element M", "Ti(OH)₂–NHTi(OH)₃, with OH or OOH on the centre, in which what changes is the number of OOH groups on the centre", "Ti(OH)₃–NHTi(OH)₃ with each etchant"], "structures_ang": {"the separate cluster": ["O -1.784 1.946 2.010", "Ti -0.697 1.406 0.672", "O -1.638 1.159 -0.832", "O 0.791 2.394 0.496", "N 0.000 -0.473 1.007", "Ti 0.756 -1.476 -0.692", "O 0.204 -3.247 -0.620", "O 2.405 -1.331 -0.642", "O 0.018 -0.562 -2.168", "H -1.512 2.512 2.752", "H -1.165 0.615 -1.519", "H 1.281 2.616 -0.314", "H 0.718 -0.446 1.741", "H 0.811 -3.989 -0.480", "H -0.771 -1.042 1.382", "H 0.583 -0.082 -2.792"], "the reactants' complex": ["O 0.505 1.995 -1.859", "Ti -0.657 1.092 -1.088", "O -1.927 0.671 -2.400", "O 0.079 1.272 0.887", "N 0.274 -0.834 -1.163", "Ti -0.196 -2.349 0.203", "O -0.753 -2.327 2.225", "O 0.351 -3.816 -0.313", "O -2.017 -2.327 -0.307", "F -1.292 0.033 2.676", "F 2.537 0.649 1.198", "N 3.173 1.655 -1.163", "O -1.898 2.833 -0.464", "O -2.596 0.215 0.335", "O 1.627 -1.680 1.123", "H 3.720 2.520 -1.107", "H -1.767 0.954 -3.313", "H 1.055 1.091 1.027", "H 1.288 -0.694 -1.171", "H -0.988 -1.350 2.492", "H -1.534 -2.865 2.434", "H -2.652 2.507 0.056", "H -2.405 -3.023 -0.857", "H 3.659 0.993 -1.776", "H 0.050 -1.191 -2.098", "H 2.216 1.856 -1.543", "H 3.043 1.236 -0.201", "H -1.447 3.478 0.104", "H -0.409 0.808 1.629", "H -2.608 -0.726 0.036", "H -2.280 0.158 1.267", "H 2.009 -0.737 1.158", "H 1.839 -2.096 1.972"], "saddle 1": ["O 2.074 -1.921 0.618", "Ti 0.858 -1.845 -0.527", "O -0.688 -1.224 0.713", "O -0.250 -3.730 -0.183", "N 1.212 0.150 -1.117", "Ti 1.359 1.877 0.099", "O 2.532 2.754 -0.648", "O 1.637 -2.702 -2.004", "O 1.295 2.844 2.033", "F -0.291 0.929 1.949", "F -2.874 -0.775 -0.502", "N -2.560 1.643 0.597", "O -1.068 -1.536 -2.194", "O -0.247 2.659 -0.513", "O 2.615 0.561 1.283", "H -1.895 2.177 -0.004", "H -0.504 -0.394 1.260", "H -0.639 -3.841 0.700", "H 2.102 0.106 -1.623", "H -3.386 2.196 0.835", "H 1.099 -2.842 -2.799", "H 0.981 3.762 2.039", "H 0.560 2.271 2.382", "H -2.820 0.740 0.120", "H 0.515 0.366 -1.836", "H -1.999 1.410 1.436", "H 2.458 -0.419 1.130", "H -1.858 -1.249 -1.656", "H -1.316 -2.389 -2.579", "H -1.594 -1.093 0.290", "H -0.192 3.367 -1.173", "H 2.641 0.697 2.243", "H 0.240 -4.548 -0.369"], "intermediate 1": ["O 1.976 1.738 -1.077", "Ti 2.468 0.190 -0.638", "O 4.338 0.258 -0.645", "O 1.510 -0.841 -1.940", "N 1.499 0.112 1.216", "Ti -0.189 -1.135 1.505", "O 0.623 -2.572 1.355", "O -2.244 -1.743 1.633", "O -0.726 -0.933 -0.507", "F -0.272 -0.857 3.338", "F -2.264 1.080 -0.937", "N -0.392 2.621 -2.082", "O -4.033 -0.529 0.129", "O -1.271 1.196 1.518", "O 2.995 -2.056 0.079", "H -0.401 2.515 -3.102", "H 4.769 1.096 -0.872", "H 1.814 -1.759 -2.019", "H 1.226 1.054 1.506", "H -2.608 -1.761 2.532", "H -2.940 -1.303 1.051", "H 0.542 2.298 -1.699", "H 0.042 -0.950 -1.150", "H -0.534 3.610 -1.855", "H 2.185 -0.215 1.906", "H -1.166 2.047 -1.661", "H -1.721 1.297 0.644", "H -4.408 -1.112 -0.549", "H -3.458 0.115 -0.361", "H -1.983 1.214 2.174", "H -1.317 -0.165 -0.761", "H 2.208 -2.402 0.566", "H 3.734 -2.109 0.704"], "saddle 2": ["O -0.683 1.813 -1.913", "Ti 0.872 1.402 -1.494", "O 1.808 3.018 -1.359", "O 0.709 -0.695 -1.946", "N 0.548 1.031 0.548", "Ti 0.737 -0.829 1.562", "O 2.362 -1.080 1.280", "O 0.298 -2.586 2.777", "O -0.224 -1.749 0.178", "F 0.488 0.095 3.183", "F -2.242 -0.566 1.400", "N -2.990 0.906 -0.624", "O 1.802 1.206 -3.511", "O 3.130 0.455 -0.858", "O -2.328 -2.534 3.032", "H -2.138 1.255 -1.125", "H 1.348 3.852 -1.538", "H 1.553 -1.139 -2.123", "H -0.381 1.385 0.793", "H 0.705 -2.565 3.658", "H -0.692 -2.672 2.932", "H -2.706 0.315 0.217", "H 0.291 -1.191 -1.152", "H -3.553 1.705 -0.315", "H 1.202 1.642 1.047", "H -3.553 0.341 -1.268", "H 3.716 1.159 -0.543", "H 1.961 2.052 -3.961", "H 1.334 0.646 -4.152", "H 2.967 -0.121 -0.069", "H -1.161 -1.508 0.350", "H -2.784 -3.275 2.607", "H -2.396 -1.768 2.387"], "intermediate 2": ["O 0.794 1.694 1.798", "Ti 1.427 0.169 0.773", "O 2.402 -0.645 1.837", "O 1.712 -0.851 -0.934", "N -0.398 -0.896 1.047", "Ti -2.108 -1.007 -0.227", "O 2.987 0.785 -2.613", "O -2.267 0.630 -0.588", "O -0.646 -1.474 -1.712", "F -3.217 -1.194 1.258", "F -3.277 -1.882 -1.418", "N -1.826 2.349 1.573", "O 0.228 1.610 -0.998", "O -1.664 -3.491 0.223", "O 3.018 1.548 -0.017", "H 1.093 1.730 2.719", "H 3.796 0.383 -2.966", "H 2.234 -1.657 -0.810", "H -0.766 -0.575 1.948", "H -2.396 -3.974 -0.191", "H -2.141 1.759 0.768", "H -0.662 -2.387 -2.036", "H 2.512 0.054 -2.129", "H -2.357 2.100 2.413", "H -1.978 3.340 1.364", "H -0.115 -1.865 1.219", "H 0.323 -1.265 -1.453", "H 0.551 1.378 -1.881", "H -0.709 1.298 -0.977", "H -0.790 2.155 1.722", "H -1.707 -3.738 1.159", "H 2.801 2.483 0.122", "H 3.145 1.437 -0.994"], "held point 1": ["O 1.869 0.906 -3.170", "Ti 1.183 0.558 -1.498", "O 2.255 1.559 -0.423", "O 1.722 -1.158 -0.758", "N -0.412 1.461 -0.981", "Ti -1.671 -1.268 1.157", "O 1.414 1.408 2.193", "O -2.545 -2.406 1.978", "O -0.121 -2.592 0.388", "F -2.238 -1.328 -0.673", "F -0.176 -0.721 2.210", "N -1.216 2.561 2.404", "O 1.276 -2.963 -2.784", "O -2.584 0.391 1.505", "O -0.340 -0.746 -2.466", "H 1.338 1.138 -3.947", "H 2.024 1.413 2.946", "H 2.520 -1.132 -0.209", "H -1.358 1.221 -1.272", "H 2.078 1.559 0.551", "H -0.207 2.305 2.384", "H -0.429 -3.222 -0.282", "H 0.942 0.542 2.232", "H -1.490 2.801 3.362", "H -1.377 3.373 1.799", "H -0.422 2.277 -0.371", "H 0.622 -2.067 -0.051", "H 1.672 -2.436 -2.051", "H 1.910 -2.902 -3.514", "H -1.787 1.731 2.058", "H -3.464 0.337 1.904", "H -1.069 -1.012 -1.855", "H 0.081 -1.586 -2.765"], "the products' complex": ["O -2.719 -2.130 -1.281", "Ti -1.595 -1.541 -0.218", "O -2.125 0.305 0.160", "O -0.338 -3.011 0.053", "N -2.698 -2.179 1.590", "Ti 1.530 2.143 -0.024", "O 1.924 0.602 0.551", "O -0.499 2.223 0.726", "O 0.649 1.637 -1.682", "F 1.792 3.256 1.485", "F 3.147 2.669 -0.820", "N 2.198 -2.005 -0.399", "O -0.070 -0.776 1.735", "O 0.781 4.403 -0.874", "O -0.221 -0.751 -1.644", "H 2.158 -1.005 -0.081", "H -2.864 0.645 -0.365", "H -0.534 -3.823 -0.438", "H -3.627 -1.753 1.642", "H -1.141 1.460 0.507", "H -0.557 2.374 1.681", "H 0.081 0.227 -1.692", "H 0.087 2.295 -2.117", "H 2.422 -2.033 -1.398", "H -2.833 -3.193 1.629", "H 1.254 -2.453 -0.238", "H 2.925 -2.507 0.120", "H 0.660 -0.220 1.358", "H 0.372 -1.579 2.047", "H 1.236 4.666 -1.689", "H 1.059 5.060 -0.217", "H -0.256 -1.097 -2.547", "H -2.198 -1.909 2.440"]}, "notes_on_the_results": {"doubts": ["The highest point of the climb is held point 1, and no saddle, so the barrier is only a rough one."]}, "run_times": ["search by a learned potential (OrbMol-v2) plus a model of solvation, 3 runs (33 atoms): 948 to 1,035 s each on 32 vCPUs (AMD EPYC, Intel Xeon).", "convergence of saddles, with the descents to their ends, by B3LYP-D4 in C-PCM water, in PySCF, 17 runs (33 atoms): 781 to 3,998 s each on 16 vCPUs (AMD EPYC, Intel Xeon).", "relaxation of the lowest candidates by B3LYP-D4 in C-PCM water, in PySCF, 15 runs (33 atoms): 280 to 2,827 s each on 16 vCPUs (AMD EPYC, Intel Xeon).", "search by a learned potential (OrbMol-v2) plus a model of solvation, 10 runs (10 to 33 atoms): 38 to 3,194 s each on 16 vCPUs (AMD EPYC, Intel Xeon).", "vibrations by B3LYP-D4 in C-PCM water, in PySCF, 10 runs (33 atoms): 1,255 to 3,421 s each on 32 vCPUs (AMD EPYC, Intel Xeon).", "def2-TZVPD single points in PySCF, in four functionals in SMD water, and in ωB97M-V also in C-PCM and a vacuum, 24 runs (33 atoms): 1,304 to 2,576 s each on 8 vCPUs (AMD EPYC, Intel Xeon).", "relaxed scan of a bond by B3LYP-D4 in C-PCM water, in PySCF (33 atoms): 3,761 s on 16 vCPUs (AMD EPYC).", "relaxation of the lowest candidates by B3LYP-D4 in C-PCM water, in PySCF, 2 runs (16 atoms): 279 to 288 s each on 8 vCPUs (AMD EPYC).", "vibrations by B3LYP-D4 in C-PCM water, in PySCF, 4 runs (16 to 17 atoms): 160 to 346 s each on 16 vCPUs (AMD EPYC).", "def2-TZVPD single points in PySCF, in four functionals in SMD water, and in ωB97M-V also in C-PCM and a vacuum, 7 runs (2 to 17 atoms): 11 to 604 s each on 4 vCPUs (AMD EPYC).", "relaxation of the lowest candidates by B3LYP-D4 in C-PCM water, in PySCF, 6 runs (2 to 17 atoms): 12 to 290 s each on 4 vCPUs (AMD EPYC).", "search by a learned potential (OrbMol-v2) plus a model of solvation, 3 runs (2 to 10 atoms): 11 to 238 s each on 4 vCPUs (AMD EPYC).", "vibrations by B3LYP-D4 in C-PCM water, in PySCF, 3 runs (2 to 10 atoms): 7 to 167 s each on 4 vCPUs (AMD EPYC, Intel Xeon)."]}